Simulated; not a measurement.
{"formula": "TiTe2", "space_group": "P-3m1", "property": "the band gap in LAK, TASK, mTASK or HLE17, semilocal stand-ins for a hybrid", "method": {"name": "a meta-GGA made for gaps, starting from the crystal as relaxed in r²SCAN+rVV10", "program": "VASP 6.6.1", "settings": {"functional": "mTASK"}, "run_in": "mTASK", "in_general": "Each meta-GGA is self-consistent on the ground state's structure and magnetic order, without spin–orbit coupling. Against measured gaps, our mean signed errors for s–p semiconductors and for insulators over 4.5 eV were: TASK +0.1 and −0.5 eV, mTASK +0.4 and +0.5, LAK −0.2 and −2.4, HLE17 −0.3 and −1.7, and r²SCAN −0.6 and −2.5. All were low for oxides with empty d shells, and TASK averaged −0.7 in oxides and fluorides. VASP gives the levels, and our own scripts find the band edges. Any check in GPAW calls Libxc through a wrapper of our own for LAK and HLE17, and makes some of its PAW files afresh."}, "values": {"band_gap_in_mTASK_in_eV": 0, "excess_of_the_least_direct_gap_over_the_band_gap_in_mTASK_in_eV": null}, "structure": {"cell": {"a": 3.78, "c": 6.622}, "sites": [["Ti", "1a", 0, 0, 0], ["Te", "2d", "1/3", "2/3", 0.2565]], "relaxed_in": "r²SCAN+rVV10", "starting_structure": "a measured one from the Crystallography Open Database"}, "notes_on_the_results": {"notes": ["Band gap in mTASK, by VASP, on the structure that r²SCAN+rVV10 gave: none, as the valence and conduction bands overlap, by at least 0.57 eV. The valence bands' top is at Γ, and the conduction bands' bottom at L. It was run without spin, as the ground state has no moments, so a gap that needs moments, as a Mott insulator's does, would be missed.", "Band gap in r²SCAN+rVV10 itself, by our DFT code in the ground state: none, as the valence and conduction bands overlap, by at least 0.59 eV."]}, "run_times": {"this_calculation": ["VASP, mTASK ground state and band-edge search (3 atoms, 320 k-points): 4.0 min on 16 vCPUs (AMD EPYC)."]}}